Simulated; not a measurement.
{"formula": "Cu2MoO4", "space_group": "Fddd", "property": "quasiparticle band gap", "method": {"name": "G₀W₀ from r²SCAN with the DFT code's correction for the incomplete basis, without phonons or spin–orbit coupling, but for the values that name the coupling", "program": "The DFT code, with the basis correction from", "known_error": "In our tests on 40 compounds of Cu, G₀W₀ from r²SCAN with the basis correction and the self-energy's diagonal alone missed 26 measured band gaps by 0.3 eV on average (by 14% in the median) and by 0.8 at worst, and was too wide in 6 and too narrow in 20. It lay from 0.19 eV below to 0.78 eV above the 14 measured optical gaps, which excitons can lower, and differed from them by 7% in the median. Spin–orbit coupling was included in those tests."}, "notes": ["For the gap with spin–orbit coupling, each band edge is moved as the coupling moves it in r²SCAN.", "Excitons absorb light below this gap: by some tens of meV in a covalent semiconductor, by up to several tenths of an eV in an oxide, and by 1 to 4 eV where molecular ions or separate groups, such as NO₂⁻ or VO₄³⁻, hold them.", "Coordinates of k are in the reciprocal axes of the conventional cell.", "The remaining notes are on the crystal's structure and ground state.", "r²SCAN binds monovalent Cu in oxides too weakly against divalent Cu and the metal, by about 0.1 eV for each Cu atom in our test against measurement. So it makes Cu₂O unstable against CuO and Cu, though the real one is stable."], "caution": "The crystal's structure or ground state is in some doubt; see the notes after the results.", "values": {"band_gap_eV": 2.68, "gap_type": "indirect, but nearly direct", "valence_top_at": "Γ", "conduction_bottom_at": "near k = (0, 0, 0.56)", "least_direct_gap_eV": 2.69, "least_direct_gap_at": "Γ", "numerical_error_eV": 0.25, "quasiparticle_weight_at_valence_top": 0.67, "quasiparticle_weight_at_conduction_bottom": 0.72, "gap_between_the_same_states_in_r²SCAN_eV": 1.59, "gap_between_the_same_states_with_bare_exchange_eV": 12.5, "band_gap_with_spin_orbit_eV": 2.67, "least_direct_gap_with_spin_orbit_eV": 2.68}, "structure": {"origin_choice": 2, "cell": {"a": 8.917, "b": 9.26, "c": 9.949}, "sites": [["Cu", "16g", 0.125, 0.125, 0.4927], ["Mo", "8a", 0.125, 0.125, 0.125], ["O", "32h", -0.0133, 0.267, 0.4833]], "relaxed_in": "r²SCAN", "starting_structure": "a calculated one from the Open Quantum Materials Database"}, "ground_state": {"method": "r²SCAN", "program": "dft", "energy_above_hull_meV_per_atom": 52, "band_gap_eV": 1.59, "magnetic_order": "none"}, "notes_on_the_results": {"notes": ["Other k-points, in another valley or along a flat band, lie so near an edge in energy that whether the gap is direct is too close to tell. Taken at face value, the conduction band is 0.02 eV higher at Γ than at a point near k = (0, 0, 0.56).", "On 32 k-points, with the screening and the empty bands cut off at 100 eV, G₀W₀'s gap is an unconverged 2.55 eV between the final edge states. Extrapolating the mesh, from 16 and 32 points, changes that by −0.02 eV. The DFT code's own correction for the incomplete basis, taken from two further runs on that finer mesh, one without it and one with it and with the program's own choice of bands and screening cutoff, changes it by +0.14 eV. An edge lies between the mesh's points, where the correction is interpolated. The numerical error is about ±0.25 eV, mostly from the basis. The basis's share of that error isn't measured for this crystal, but is taken as 40% of the correction, and at least 0.25 eV.", "The compact d levels of Cu converge very slowly with the basis in GW, so where they form a band edge, the gap rests on the DFT code's correction for that basis, and may be off by a few tenths of an eV.", "Spin–orbit coupling changes r²SCAN's gap by under 0.02 eV.", "As is usual, this G₀W₀ takes only the self-energy's diagonal, and linearises the quasiparticle equation. The weights Z are from the runs without the basis correction.", "The DFT code gives the quasiparticle levels and their correction for the basis, and our own scripts extrapolate them in k-points and interpolate them onto a denser mesh of k-points.", "The remaining notes are on the crystal's structure and ground state.", "The crystal's relaxation moved far from the starting structure."]}, "run_times": {"this_property": ["G₀W₀@r²SCAN quasiparticle energies with their ground state (14 atoms, 16 k-points, 542 bands, 100 eV screening cutoff): 21 s on 4 vCPUs (AMD EPYC).", "G₀W₀@r²SCAN quasiparticle energies with their ground state (14 atoms, 32 k-points, 542 bands, 100 eV screening cutoff): 13 s on 16 vCPUs (AMD EPYC).", "r²SCAN single point with band energies (14 atoms, 4×4×4 k-mesh, bands at 7 k-points): 11 s on 4 vCPUs (AMD EPYC).", "G₀W₀@r²SCAN quasiparticle energies without the basis correction, with their ground state (14 atoms, 32 k-points, 542 bands, 100 eV screening cutoff): 40 s on 4 vCPUs (Intel Xeon).", "G₀W₀@r²SCAN quasiparticle energies with the basis correction, with their ground state (14 atoms, 32 k-points, 367 bands, 100 eV screening cutoff): 43 s on 4 vCPUs (Intel Xeon).", "r²SCAN+SOC single point with band energies (14 atoms, 4×4×4 k-mesh, with a search for the band edges over many further k-points): 15 s on 16 vCPUs (AMD EPYC).", "Together these used 15 vCPU-minutes."]}}